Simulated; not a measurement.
{"fragment": "I2", "formula": "I2", "face": "Rh(111)", "about": "Part of a network of reactions for the thermal atomic layer deposition of Rh on itself. The slab was cut from the crystal at rev-vdW-DF2's lattice (a = 3.811 Å), and is 6.6 Å thick, with its lowest 50% of atoms held. In rev-vdW-DF2's tests of this slab with Cl, CO and an adatom, a finer k-mesh than the energies' moved an energy of adsorption by up to 0.01 eV (0.6%), a wider cell (where the site was the same) by 0.04 eV (2.1%), and more held layers by 0.06 eV (3.0%), where the percentages are of those energies' mean size. The clean slab has no moment in rev-vdW-DF2, but r²SCAN+rVV10 has a magnetic state that is 3 meV an atom lower, which isn't used.", "method": "Plane-wave PAW DFT. rev-vdW-DF2 made the structures and vibrations, from starts that learned potentials proposed, and r²SCAN+rVV10, optB88-vdW and RPBE are single points on those structures. optB88-vdW is close kin to rev-vdW-DF2, so their agreement shows little, and RPBE has no dispersion, so it binds large fragments too weakly. A star marks what is adsorbed. Each fragment is alone in its cell on a clean face, where a film that grows is crowded and rough. Energies are electronic, with no zero-point energy unless they say so. The slab is Rh64, with its lowest 32 atoms held, in a cell of 1.01 nm² by 22.5 Å, with a dipole correction. Its k-mesh is 2×2 shifted for structures and 3×3 shifted for energies, which are extrapolated from a Gaussian smearing of 0.2 eV. Each energy had a search for lower electronic states. rev-vdW-DF2's also tested for a magnet, and the other methods have spin only where it found one. Free molecules and solids were relaxed in rev-vdW-DF2 too, in cells and meshes of their own, and each method has one cutoff for them and the slab. Atoms count as bonded within 1.22 times the sum of their covalent radii plus 0.1 Å, and hollows of different stacking aren't told apart. Wavenumbers are with the slab held still, so by the reduced mass the stretch of a bond to one of its atoms is too low, by up to about half where that atom is much the lighter.", "search": "The learned potential PET-MAD relaxed 40 starts, which were made by docking it at random sites. Another learned potential relaxed 48 more starts. DFT relaxed 2 of the proposed structures.", "known_errors": ["Against 9 binding energies of H, O and small molecules on Ru, Rh and Ir, derived from measurements, the mean absolute error was 0.33 eV (29% of the mean size) in rev-vdW-DF2, 0.49 (43%) in r²SCAN+rVV10, 0.33 (29%) in optB88-vdW and 0.29 (25%) in RPBE. In rev-vdW-DF2, all of them were too strong. RPBE's error is mostly that of NH₃ and two alkanes, which it binds too weakly or not at all. In rev-vdW-DF2, 7 differences between them of over 0.2 eV (0.61 on average) were 25% off, and 100% had the right sign. So rev-vdW-DF2 missed our pass mark (0.2 eV and 25%, with differences under 50% off and 85% right in sign). Trends between faces are barely tested. No measured case had a halogen, a precursor or a large ligand, or was on Mo or a compound.", "A random 75 early fragments were searched again, about three times as hard and from another seed. In rev-vdW-DF2 that found a state over 0.1 eV lower (3% of a mean formation energy) in 6 of them, by at most 0.8 eV. The larger ones among them had had about 50 to 65 starts on PET-MAD, where later ones have 112."], "first_starts_that_became_something_else_on_PET-MAD": {"2 I*": 40}, "outcome": "No minimum was found in which it stays whole. In rev-vdW-DF2 the lowest of its starts relaxed to 2 I*.", "run_times": ["a search for a fragment's poses with the learned potential PET-MAD (66 atoms): 113 s on 16 vCPUs (AMD EPYC).", "relaxations with a learned potential, and not DFT (66 atoms): 3 s on one shared H100.", "rev-vdW-DF2 relaxation of a slab, 3 runs (64 to 66 atoms): 27 to 74 s each on 16 vCPUs (AMD EPYC).", "rev-vdW-DF2 single point on a slab, with a search for lower electronic states, 2 runs (64 atoms): 21 to 254 s each on 16 vCPUs (AMD EPYC).", "r²SCAN+rVV10 single point on a slab, with a search for lower electronic states (64 atoms): 103 s on 16 vCPUs (AMD EPYC).", "optB88-vdW single point on a slab, with a search for lower electronic states (64 atoms): 43 s on 16 vCPUs (AMD EPYC).", "RPBE single point on a slab, with a search for lower electronic states (64 atoms): 26 s on 16 vCPUs (AMD EPYC)."]}